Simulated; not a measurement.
{"formula": "K4LaCe3S8", "space_group": "R-3m", "property": "band gap", "method": {"name": "HSE06, without phonons or spin–orbit coupling", "program": "dft", "known_error": "We have no test on such magnets, and in our tests on 44 magnetic insulators of 3d metals HSE06 missed the measured gap by 0.7 eV on average."}, "notes": ["Whether the gap is direct is left open, since the calculated cell is nearly 4 copies of a smaller one, whose bands it folds together.", "The remaining notes are on the crystal's structure and ground state.", "r²SCAN leaves the 4f electron of trivalent Ce at the Fermi level, which can make an insulator a metal. A partly filled 4f shell has several states in r²SCAN, and a calculation can end in one that is up to 0.1 eV per atom above the lowest.", "r²SCAN+rVV10 can choose the wrong magnetic order, or give one to a crystal that really has none."], "caution": "The crystal's structure or ground state is in some doubt; see the notes after the results.", "structure": {"cell": {"a": 8.465, "c": 21.76}, "sites": [["K", "3a", 0, 0, 0], ["K", "9e", 0.5, 0, 0], ["La", "3b", 0, 0, 0.5], ["Ce", "9d", 0.5, 0, 0.5], ["S", "6c", 0, 0, 0.2366], ["S", "18h", 0.1654, 0.8346, 0.0964]], "relaxed_in": "r²SCAN+rVV10", "starting_structure": "a calculated one from the Alexandria database"}, "values": {"band_gap_eV": 2.99, "gap_type": null, "least_direct_gap_eV": null}, "ground_state": {"method": "r²SCAN+rVV10", "program": "dft", "energy_above_hull_meV_per_atom": 0, "band_gap_eV": 0.84, "magnetic_order": "ferromagnetic", "kind_of_order_is_decided_in_this_method": false}, "notes_on_the_results": {"notes": ["The remaining notes are on the crystal's structure and ground state.", "The magnetic order is undecided, since the lowest states are too close to rank with confidence."]}, "run_times": {"this_property": ["HSE06 single point with band energies (16 atoms, 16 k-points, bands at 2 k-points, spin-polarised): 4.5 min on 16 vCPUs (Intel Xeon)."]}}